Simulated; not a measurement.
{"property": "adsorption energy beyond DFT", "adsorbate": "WF6", "adsorbate_name": "tungsten hexafluoride", "adsorbate_formula": "F6W", "surface": "bare W(110)", "series": ["Adsorption of compounds of W on bare W(110), changing the ligands", "Adsorption of the compounds MF6 on bare W(110), changing the central atom M", "Adsorption of WF6 on the close-packed faces of bare metals, changing the metal", "Adsorption of WF6 on the metals, nitrides and oxides that meet in selective deposition, changing the surface"], "definition": "The energy of the slab with one adsorbate, less those of the relaxed clean slab and the free adsorbate, so that a negative one means binding. It has no zero-point, thermal or spin–orbit term.", "slab": "The slab was cut from the bulk crystal, with 4 atomic layers. The lowest 2 are held at the bulk's places. Its cell has 64 W, and one adsorbate on one side, which is 0.88 per nm².", "structures": "A value beyond DFT is from single points on r²SCAN+rVV10's lattice and structures, and not at its own minimum. The structure with the adsorbate is the lowest found in which it stays whole, from poses that learned potentials proposed. 3 of its F are each bonded to 1 W of the surface.", "methods": {"RPA": "Exact exchange and the RPA's correlation on PBEsol's orbitals, with PAW, cutoffs of 570 eV for the orbitals and 200 eV for the response, and the DFT code's own corrections for that cutoff and for the mesh. It takes the whole slab, without spin, in a cell 24 Å high, with a shifted 2×2 mesh, and the free adsorbate in a box. The slab has Fermi–Dirac smearing of 0.1 eV.", "the functionals": "Plane-wave PAW DFT, with a dipole correction and Gaussian smearing of 0.2 eV, extrapolated to none. r²SCAN+rVV10 relaxed the slabs at a cutoff of 570 eV with a Γ-centred 3×3 mesh. rev-vdW-DF2 and vdW-DF2 each relaxed the lowest structure and its references again, with no search of its own (so a looser form may be lower in it) and with the slab scaled to its own lattice, at 510 eV (570 for vdW-DF2). The free adsorbate is in a box, at Γ with 0.01 eV of smearing. The DFT code's cutoffs are the middle of a smooth edge, and its single points have its search for lower electronic states. The slab's runs have no spin, and that with the adsorbate was tested for a magnetic state."}, "known_errors": {"beyond DFT": "This sort of face and adsorbate is unchecked against measurements. Against 16 measured energies of NH₃ and small organic molecules on Cu, Ag, Au and Pt, RPA erred by 0.12 eV (18%) on average, and missed our marks for changes between like cases; r²SCAN+rVV10 erred by 0.22 eV (31%) in the same cases. In tests of convergence alone, a finer mesh or a higher response cutoff moved the RPA by 0.01 eV (1%) on average.", "the functionals": "Against 16 measured energies of NH₃ and small organic molecules on Cu, Ag, Au and Pt, r²SCAN+rVV10 failed our check. It missed them by 0.22 eV on average (31% of their mean), always binding too strongly, and changes between like cases by 0.22 eV (42%). The other methods' errors in the energies were 11% in rev-vdW-DF2, 34% in vdW-DF2 and 55% in RPBE (4 cases). None of those adsorbates had F or W. Against the RPA on its own structures, on Cu, Ru, Mo and TiN, r²SCAN+rVV10 bound molecules more strongly by 0.42 eV on average (44%, in 38 cases), and atoms and radicals by 0.45 eV (12%, in 17). rev-vdW-DF2 did so by 21% and 13%. In 70 random cases, two searches that were at least as thorough as this one differed by over 0.05 eV in five (by up to 1.2 eV, or about 50%), and in a sixth only one of them found a minimum with the molecule whole. So a lower structure is missed in a few per cent or more. In 25 cases, 1.3 to 2 times the area moved the energy by 0.02 eV on average (1%), and 0.19 at most. On ten metallic faces two more held layers moved CO's and O's energies by 0.06 eV on average (2%), and by 0.13 at most."}, "notes": ["In r²SCAN+rVV10 the search also met a lower product of a reaction, so the whole adsorbate is at best metastable."], "doubts": ["Some of these results are doubtful; see the notes after them."], "adsorption_energy_eV": {"RPA": -1.66, "r²SCAN+rVV10": -2.19, "rev-vdW-DF2": -1.69, "vdW-DF2": -1.39}, "agreement": "All the methods agree on the sign.", "structure": {"about": "In Å, from the slab's nearest atom, with z along the outward normal.", "cell_ang": [[10.951, 0.0, 0.0], [-3.65, 10.325, 0.0], [0.0, 0.0, 28.0]], "adsorbate": ["W 1.75 0.72 2.63", "F -0.19 0.51 2.02", "F 3.21 1.53 3.41", "F 3.34 -0.40 1.97", "F 1.48 -0.92 3.41", "F 1.30 2.63 2.02", "F 0.74 1.44 4.03"], "nearest_atoms_of_the_slab": ["W 0.00 0.00 0.00", "W 1.85 2.62 0.00", "W 2.68 0.07 0.03", "W 5.49 0.04 -0.13", "W 3.64 -2.57 -0.13", "W -0.96 2.64 -0.14", "W 0.91 5.21 -0.13", "W -2.76 0.02 -0.13", "W 4.57 2.62 -0.12", "W 0.90 -2.57 -0.12"]}, "notes_on_the_results": {"doubts": ["The RPA's value includes a correction of +0.32 eV for its mesh, which may be too coarse."]}, "run_times": ["the RPA on PBEsol's orbitals, in the DFT code, 2 runs (64 to 71 atoms): 236 to 255 s each on one H200.", "the RPA on PBEsol's orbitals, for the free adsorbate, in the DFT code (7 atoms): 30 s on one H200."]}